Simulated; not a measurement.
{"formula": "W2Ir3B5", "space_group": "Imm2", "property": "orbital make-up of the electronic states", "method": {"name": "r²SCAN, with Löwdin's projections of the states", "program": "our DFT code", "known_error": "In our tests on 61 crystals, our DFT code and VASP agreed within 0.05 eV on a centre and 1 point on a share nine times in ten, but another choice of orbitals often changes a share by 10 to 60% of itself, and typically moves a centre by 0.1 eV, or by 0.3 for an early metal's d and 0.7 for a metal's p."}, "notes": ["Our DFT code projects the states on free atoms' orbitals, made orthogonal by Löwdin's method, and our own script averages over energy, so counts and shares are approximate.", "A shell's centre is the mean energy of the middle 80% of its filled states, over all its element's atoms, and its marks are the means around their 10% and 90% points. Its count includes its share of the bonds, so a formally empty shell has one too.", "Energies are from the Fermi level, and states are counted down to −12 eV, or −17 for W 5d and B 2p. A shell may have gaps between its marks, so its centre is a mean and needn't be a level. Weight in a distant band can pull a mark far out, and the centre too.", "Densities of states are of both spins, and are converged to about 5%, except beside narrow peaks and in dips. Those at the Fermi level are averaged over about 0.1 eV, so beside a steep edge they take in its tail.", "The rest of the states lies in shells that aren't named, such as most elements' outer s, or in no orbital, as between the atoms. Most metals' empty p shells aren't projected on, so their neighbours' counts and shares take in part of that weight.", "These states are calculated without spin–orbit coupling, which would split Ir 5d and W 5d."], "structure": {"cell": {"a": 2.881, "b": 15.703, "c": 4.701}, "sites": [["W", "4d", 0, 0.3485, 0], ["Ir", "2a", 0, 0, 0.4978], ["Ir", "4d", 0, 0.0947, 0], ["B", "2b", 0, 0.5, 0.6553], ["B", "4d", 0, 0.2208, 0.8002], ["B", "4d", 0, 0.2215, 0.2001]], "relaxed_in": "r²SCAN", "starting_structure": "a calculated one from the Materials Project"}, "values": {"filled_shells": {"W 5d": {"electrons_per_atom": 4.8, "centre_eV": -4.06, "lower_mark_eV": -8.2, "upper_mark_eV": -1.1}, "Ir 5d": {"electrons_per_atom": 7.8, "centre_eV": -4.14, "lower_mark_eV": -7.1, "upper_mark_eV": -1.5}, "B 2p": {"electrons_per_atom": 2.5, "centre_eV": -5.45, "lower_mark_eV": -10.0, "upper_mark_eV": -1.9}}, "states_at_the_fermi_level_per_eV_per_atom": 0.27, "mean_states_per_eV_per_atom_in_ranges_from_the_fermi_level": {"−1.5 to 0 eV": 0.32, "−0.3 to 0 eV": 0.23, "0 to 0.3 eV": 0.32, "0 to 1.5 eV": 0.4}, "shares_at_the_fermi_level_percent": {"Ir 5d": 47, "W 5d": 33, "B 2p": 14, "the rest": 5}, "states_at_the_fermi_level_per_eV_per_atom_of_its_element": {"W 5d": 0.44, "Ir 5d": 0.42, "B 2p": 0.076}}, "ground_state": {"method": "r²SCAN", "program": "our DFT code", "energy_above_hull_meV_per_atom": 0, "magnetic_order": "none"}, "notes_on_the_results": {"notes": ["Within 1.5 eV of the Fermi level the density of states, per eV and atom and averaged over about 0.1 eV, is highest (0.52) at +1.20 eV. Within 1.5 eV of the Fermi level it is lowest (0.22) at −0.20 eV."]}, "run_times": {"this_property": ["Our DFT code, r²SCAN single point with density of states (10 atoms, 12×12×12 k-mesh, 23×23×23 k-mesh for the density of states): 2.2 min on 16 vCPUs (AMD EPYC)."]}}